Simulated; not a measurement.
{"formula": "Fe6IrPt5", "space_group": "Immm", "property": "Mössbauer parameters", "of": {"nucleus": "193Ir"}, "method": {"name": "r²SCAN", "program": "dft", "known_error": "These runs use the DFT code's usual PAW data, as the ground state did."}, "notes": ["The hyperfine field rests on the calculated magnetic order, leaves out its orbital and dipolar parts, which can be as large, and isn't given as a value. It has hardly been tested at this nucleus, and may be several times off.", "Spin–orbit coupling is left out, which can move the gradients at and beside Ir and Pt. In our tests it moved some heavy elements' by next to nothing, and Bi's in Bi₂Se₃ by over half.", "The gradients are those of the magnetic state, whose order, uneven filling of the orbitals or slight distortion can give a site a gradient or an asymmetry that the structure's symmetry forbids.", "The remaining notes are on the crystal's structure and ground state.", "r²SCAN puts the magnetic metals Cr, Fe and Co too low in energy beside many of their compounds, so one that has been made can seem unstable, most of all where that element is among its competing phases.", "r²SCAN can give a metal moments that are too large, or that the real one lacks, and can choose the wrong order."], "values": {"sites": {"Ir": {"isomer_shift_mm_per_s": 0.26, "quadrupole_splitting_mm_per_s": 0.43, "Vzz_1e21_V_per_m2": 2.77, "asymmetry": 0.28, "Vzz_axis": "along b", "contact_hyperfine_field_T": null}}}, "structure": {"cell": {"a": 3.927, "b": 7.166, "c": 11.784}, "sites": [["Fe", "4g", 0, 0.2451, 0], ["Fe", "8l", 0, 0.2524, 0.3346], ["Ir", "2b", 0, 0.5, 0.5], ["Pt", "2c", 0.5, 0.5, 0], ["Pt", "4i", 0, 0, 0.167], ["Pt", "4j", 0.5, 0, 0.3339]], "relaxed_in": "r²SCAN", "starting_structure": "a calculated one from the Alexandria database"}, "ground_state": {"method": "r²SCAN", "program": "dft", "energy_above_hull_meV_per_atom": 13, "magnetic_order": "antiferromagnetic"}, "notes_on_the_results": {"notes": ["The parameters are for atoms at rest. Velocities are for the γ ray of 73 keV. The splitting has the sign of eQVzz, for the ground level's tabulated quadrupole moment Q of +751 mb (Stone, IAEA, INDC(NDS)-0833, 2021).", "At Ir the calculation gives a contact hyperfine field of zero.", "By Löwdin's projections in the DFT code, Ir's d orbitals hold 8.15 electrons, and dxy + dx²−y² − (dxz + dyz)/2 − dz² is −0.07, with z along the axis of Vzz. These counts move charge from anions to cations, so they compare only between sites with like neighbours, and to about 0.03 electron. A positive imbalance makes Vzz more positive, but uneven p orbitals, which aren't counted, often outweigh it.", "The isomer shift is against Ir metal, from the density at the nucleus by a straight line that is fitted to the measured shifts of 7 sites. So few sites make the known error itself unsure, and five of them are complex ions, which we calculated in salts of our own choice."]}, "run_times": {"this_property": ["r²SCAN single point with electric field gradients (12 atoms, 1,152 k-points, spin-polarised): 3.2 min on 16 vCPUs (Intel Xeon).", "r²SCAN single point with electric field gradients on a coarser k-mesh as a check (12 atoms, 540 k-points, spin-polarised): 5.9 min on 4 vCPUs (Intel Xeon).", "r²SCAN single point (12 atoms, 640 k-points, spin-polarised): 87 s on 16 vCPUs (AMD EPYC).", "Together these used 98 vCPU-minutes."]}}